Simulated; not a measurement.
{"formula": "NiPd4CuGa2", "space_group": "P4/mmm", "property": "magnetic moments under pressure", "method": {"name": "r²SCAN, from cells of slightly less and more volume with the shape and atoms relaxed, at 0 K", "program": "dft", "known_error": "In our tests of r²SCAN on three strongly magnetic metals, the net moment's fall with pressure was within 12% of the measured one in two of them, but three times too small in YFe₂, and in 29 crystals whose d ln m/d ln V was 1 or more, another meta-GGA found no magnetic order in half, and typically differed by a factor of two in the rest."}, "caution": "Some of these results are doubtful; see the notes after them.", "structure": {"cell": {"a": 4.359, "c": 5.719}, "sites": [["Ni", "1a", 0, 0, 0], ["Pd", "4i", 0, 0.5, 0.248], ["Cu", "1d", 0.5, 0.5, 0.5], ["Ga", "1b", 0, 0, 0.5], ["Ga", "1c", 0.5, 0.5, 0]], "relaxed_in": "r²SCAN", "starting_structure": "a calculated one from the Open Quantum Materials Database"}, "values": {"log_moment_slope_with_log_volume": 7.16, "hydrostatic_bulk_modulus_GPa": 175}, "ground_state": {"method": "r²SCAN", "program": "dft", "energy_above_hull_meV_per_atom": 53, "magnetic_order": "antiferromagnetic"}, "notes_on_the_results": {"notes": ["With 2% less and more volume (steps of 0.02 in ln V), and the shape and atoms relaxed, in the same magnetic order, the pressure changes by +3.68 and −3.32 GPa, which is a bulk modulus of 175 GPa. Each 1% of volume changes a by 0.39% and c by 0.22%.", "The integral of the spin density's size, which is 0.08 μB per atom, changes by −15.70% when squeezed and by +12.94% when stretched, so d ln m/d ln V is 7.16.", "In this method a strain lowers the structure's energy, so it is mechanically unstable, and these results are for it with its symmetry kept.", "The remaining notes are on the crystal's structure and ground state.", "DFT often gives a metal weak moments that the real one lacks, so this one's may not be real."]}, "run_times": {"this_property": ["r²SCAN relaxation in a fixed cell, 7 runs (16 atoms, 384 k-points, spin-polarised): from 24 s (1 step) to 79 s (2 steps) on 16 vCPUs, summing to 4.4 min."]}}